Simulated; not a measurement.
{"formula": "MnSbS3", "space_group": "Pnma", "property": "altermagnetism and spin splitting", "method": {"name": "r²SCAN+rVV10", "program": "dft", "known_error": "Its classing of a given order agreed with a second analysis for all 137 antiferromagnets in our tests, so it is as sure as the calculated order and structure."}, "notes": ["These values belong to the calculated collinear order, which may well not be the real one, and another order would have others.", "In the calculated order, spins are opposed in all of the Mn–Mn pairs at 3.32 Å and in none at 3.74 Å. The real crystal's pattern can be another.", "The values leave out spin–orbit coupling.", "The remaining notes are on the crystal's structure and ground state.", "r²SCAN+rVV10 can give a metal moments that are too large, or that the real one lacks, and can choose the wrong order."], "caution": "The crystal's structure or ground state is in some doubt; see the notes after the results.", "values": {"is_altermagnet": false, "largest_spin_moment_within_a_sphere_μB": 3.55, "best_other_order_less_best_altermagnet_meV_per_magnetic_atom": -67}, "structure": {"cell": {"a": 8.684, "b": 3.737, "c": 12.821}, "sites": [["Mn", "4c", 0.1448, 0.25, 0.0432], ["Sb", "4c", 0.0223, 0.25, 0.6474], ["S", "4c", 0.1661, 0.25, 0.4785], ["S", "4c", 0.2878, 0.25, 0.2008], ["S", "4c", 0.5065, 0.25, 0.6076]], "relaxed_in": "r²SCAN+rVV10", "starting_structure": "a calculated one from the Alexandria database"}, "ground_state": {"method": "r²SCAN+rVV10", "program": "dft", "energy_above_hull_meV_per_atom": 6, "magnetic_order": "antiferromagnetic"}, "notes_on_the_results": {"notes": ["It isn't an altermagnet, since a translation takes one spin's atoms to the other's, which makes the two spins' bands the same at every k-point. Of the orders that were searched, the best altermagnet lies 67 meV per Mn higher. That compares the best order of each sort on the structure and k-points of the search's rougher runs, and so leaves out what each gains by relaxing.", "The remaining notes are on the crystal's structure and ground state.", "Against the structure on which the magnetic orders were first compared, the lowest one's relaxation strains the crystal by up to 1.2% and shifts atoms by up to 0.07 Å.", "The ground state's bands, in r²SCAN+rVV10, touch or overlap only slightly, and that functional can close a real gap."]}}